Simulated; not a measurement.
{"formula": "PtSe1.486S0.514", "space_group": "P-3m1", "property": "random alloy", "of": {"alloy": "Pt(Se1-xSx)2", "x": 0.257}, "method": {"name": "r²SCAN+rVV10 on a special quasirandom cell of 105 atoms, at 0 K and without the entropy of mixing; the gap is HSE06's without spin–orbit coupling, self-consistent on one k-point, plus what a dense mesh adds in the end members, and with degenerate band edges averaged", "program": "The DFT code, and icet 4.0 for the arrangement", "known_error": "In our tests on nine compounds of Pd, Pt or Ir without moments, none an oxide, fluoride or chloride, HSE06 missed the measured gap by 0.3 eV on average, either way."}, "notes": ["A point with no name holds a band edge of an end member, and in the alloy may lie on a valley's slope.", "The distances are means over each shared site's 3 nearest atoms.", "Coordinates of k are in the reciprocal axes of the conventional cell."], "structure": {"cell": {"a": 3.677, "c": 5.304}, "sites": [["Pt", "1a", 0, 0, 0], [{"Se": 0.743, "S": 0.257}, "2d", "1/3", "2/3", 0.2421]], "relaxed_in": "r²SCAN+rVV10", "starting_structure": "one between the relaxed PtSe2 and PtS2, both begun in the structure of PtSe2, which is a measured one from the Crystallography Open Database"}, "values": {"band_gap_eV": 0.38, "band_gap_with_spin_orbit_eV": null, "gap_type": "indirect", "valence_top_at": "Γ", "conduction_bottom_at": "near k = (0, 0.29, 0.3)", "least_direct_gap_at_the_points_calculated_eV": 1.11, "gaps_to_the_conduction_edge_at_other_points_eV": {"near k = (0.28, 0.33, 0.05)": 0.57, "near k = (0.11, 0.17, 0.45)": 0.65}, "bowing_at_this_x_eV": null, "end_members_gaps_in_this_structure_eV": {"PtS2": 1.22}, "mixing_energy_meV_per_atom": 5.9, "interaction_parameter_eV_per_shared_site": 0.046, "formation_energy_eV_per_atom": -0.437, "density_g_per_cm3": 8.79, "volume_Å3_per_atom": 20.7, "volume_above_vegards_law_percent": 1.0, "mean_nearest_neighbour_distances_Å": {"Pt–Se": 2.51, "Pt–S": 2.41}}, "ground_state": {"method": "r²SCAN+rVV10", "program": "dft", "energy_above_hull_meV_per_atom": 6}, "notes_on_the_results": {"notes": ["The gap with spin–orbit coupling has no value, since the coupling may have inverted r²SCAN+rVV10's bands, whose gap is 0.11 eV without it. Taken as it stands, the coupling's change of 0.03 eV would give 0.41 eV.", "The bowing has no value, since PtSe2 has no gap in this structure.", "The structure is the supercell's average, in PtSe2's symmetry, and the atoms lie up to 0.18 Å from its sites. A learned potential took the relaxation's first steps, and DFT finished it.", "The formation energy is relative to fcc Pt, orthorhombic S₈ and trigonal Se."]}, "run_times": {"this_property": ["r²SCAN+rVV10 single point, 4 runs (3 atoms): from 4 s (700 k-points, light settings) to 6 s (700 k-points, spin-polarised, light settings) on 4 vCPUs, summing to 21 s.", "r²SCAN+rVV10 relaxation, 3 runs (3 atoms): from 8 s (288 k-points, 8 steps) to 38 s (3,888 k-points, 6 steps) on 4 vCPUs (Intel Xeon), summing to 65 s.", "r²SCAN+rVV10 single point with band energies, 3 runs (3 atoms, 864 k-points): from 6 s (bands at 14 k-points) to 18 s (bands at 1,251 k-points) on 4 vCPUs, summing to 34 s.", "r²SCAN+rVV10 single point with density of states (3 atoms, 2,673 k-points): 13 s on 4 vCPUs (Intel Xeon 6975P-C).", "r²SCAN+rVV10+SOC single point with density of states (3 atoms, 2,673 k-points): 25 s on 4 vCPUs (Intel Xeon 6975P-C).", "r²SCAN+rVV10+SOC single point with band energies (3 atoms, 2,673 k-points, bands at 11 k-points): 55 s on 4 vCPUs (Intel Xeon Platinum 8259CL).", "The learned potential PET-MAD, first guess at the structure, which DFT may not use (3 atoms): 12 s on 4 vCPUs (AMD EPYC).", "r²SCAN+rVV10 single point, 6 runs (3 atoms): from 6 s (864 k-points) to 13 s (280 k-points) on 4 vCPUs (Intel Xeon), summing to 57 s.", "r²SCAN+rVV10 relaxation, 5 runs (3 atoms): from 8 s (240 k-points, 7 steps) to 16 s (384 k-points, 6 steps) on 4 vCPUs (Intel Xeon), summing to 57 s.", "r²SCAN+rVV10 relaxation (105 atoms, 2×2×2 k-mesh, 5 steps): 5.2 min on 16 vCPUs (Intel Xeon).", "r²SCAN+rVV10 single point with band energies, 4 runs (3 atoms): from 5 s (450 k-points, bands at 31 k-points) to 8 s (450 k-points, bands at 232 k-points) on 4 vCPUs (Intel Xeon), summing to 26 s.", "r²SCAN+rVV10 single point with band energies (105 atoms, 1 k-point, bands at 19 k-points): 5.0 min on 16 vCPUs (Intel Xeon).", "The learned potential PET-MAD, relaxations of the shaken end members, with the choice of their supercell (105 atoms): 74 s on 4 vCPUs (AMD EPYC).", "HSE06 single point with band energies, 3 runs (3 atoms, bands at 5 k-points): from 8 s (288 k-points) to 26 s (245 k-points) on 16 vCPUs, summing to 48 s.", "icet and the learned potential PET-MAD, search for a special quasirandom structure, and its relaxation to start DFT from (105 atoms): 45 s on 4 vCPUs (AMD EPYC).", "r²SCAN+rVV10+SOC single point with band energies (3 atoms, 35 k-points, bands at 5 k-points): 11 s on 4 vCPUs (Intel Xeon).", "r²SCAN+rVV10+SOC single point with band energies (105 atoms, 1 k-point, bands at 2 k-points): 6.6 min on 16 vCPUs (Intel Xeon).", "HSE06 single point with unfolded bands (105 atoms, 1 k-point, bands at 5 k-points): 1.8 h on 32 vCPUs (Intel Xeon).", "Together these used 62 vCPU-hours.", "Of these, the runs added for a random alloy's supercell (methods run: r²SCAN+rVV10, a learned potential, HSE06, r²SCAN+rVV10+SOC) used 62 vCPU-hours.", "A calculation may also rest on runs that weren't added for it.", "Its runs, timed or not, include those on its pure end members."]}}